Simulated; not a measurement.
{"formula": "MnOF2", "space_group": "C2/m", "property": "a calculation that gave no result", "of": {"calculation": "magnetocrystalline anisotropy", "settings": {"functional": "r2SCAN", "self-consistent": false}}, "method": {"name": "magnetocrystalline anisotropy, for the crystal as relaxed in r²SCAN+U+rVV10 (U = 1.7 eV on Mn)", "program": "dft"}, "notes": ["The remaining notes are on the crystal's structure and ground state.", "In our tests on five chlorides and bromides, the gap in r²SCAN with a U was up to 1.5 eV too narrow. We have tested no fluoride, whose gap may be several eV too narrow.", "r²SCAN+U+rVV10 can choose the wrong magnetic order, or give one to a crystal that really has none."], "caution": "The crystal's structure or ground state is in some doubt; see the notes after the results.", "structure": {"cell": {"a": 13.3, "b": 3.315, "c": 5.72, "beta": 96.3}, "sites": [["Mn", "4i", 0.2473, 0, 0.2482], ["O", "4i", 0.4993, 0, 0.6052], ["F", "4i", 0.1799, 0, 0.5686], ["F", "4i", 0.3233, 0, 0.9386]], "relaxed_in": "r²SCAN+U+rVV10 (U = 1.7 eV on Mn)", "starting_structure": "a calculated one from the Alexandria database"}, "ground_state": {"method": "r²SCAN+U+rVV10", "program": "dft", "energy_above_hull_meV_per_atom": 167, "magnetic_order": "ferrimagnetic", "kind_of_order_is_decided_in_this_method": false}, "notes_on_the_results": {"notes": ["The anisotropy is not settled, since the spins' response to spin–orbit coupling comes out unstable. An unstable response may be the method's fault, or the calculated collinear order may be no minimum.", "The remaining notes are on the crystal's structure and ground state.", "The crystal's relaxation began in space group P-1 with 8 atoms in the primitive cell, and ended within 0.03 Å of the higher symmetry of space group C2/m.", "Started from a learned potential's guess instead, DFT relaxes the crystal into another form, with space group C2/m and 12.49 Å³ per atom, which is 38 meV per atom lower, and which the energy above the hull doesn't count.", "Another structure of this formula, one from the Materials Project in space group P2_1/c, lies 29 meV per atom below the crystal.", "The crystal holds O₂ or O₃ units that are hardly reduced. They gain from oxygen's fitted energy without having reacted, so it looks more stable than it is.", "The magnetic order is undecided, since the lowest states are too close to rank with confidence.", "The gap depends on the order: in r²SCAN+U+rVV10 and on the same k-points, another state, with opposed spins and no net moment, has a gap that is 0.41 eV wider.", "In its magnetic order, a distortion shifts atoms by up to 0.02 Å, which is averaged out in the structure that is given."]}, "run_times": {"this_calculation": ["r²SCAN single point with force-theorem magnetic anisotropy, stopped by an error, 3 runs (16 atoms, 42 k-points, spin-polarised): 34 to 95 s each on 16 vCPUs (Intel Xeon), summing to 2.9 min."]}}